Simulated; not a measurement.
{"formula": "BiCr2IrO8", "space_group": "Cmmm", "property": "magnetic moments under pressure", "method": {"name": "r²SCAN+U (U = 1 eV on Cr), from cells of slightly less and more volume with the shape and atoms relaxed, at 0 K", "program": "dft", "known_error": "In our tests of r²SCAN on three strongly magnetic metals, the net moment's fall with pressure was within 12% of the measured one in two of them, but three times too small in YFe₂, and in 29 crystals whose d ln m/d ln V was 1 or more, another meta-GGA found no magnetic order in half, and typically differed by a factor of two in the rest."}, "notes": ["The values leave out spin–orbit coupling.", "The remaining notes are on the crystal's structure and ground state.", "The magnetic orders were compared without spin–orbit coupling, which is strong on Ir, and can change which is lowest.", "r²SCAN+U can choose the wrong magnetic order, or give one to a crystal that really has none."], "caution": "The crystal's structure or ground state is in some doubt; see the notes after the results.", "values": {"log_moment_slope_with_log_volume": 0.63, "hydrostatic_bulk_modulus_GPa": 208}, "structure": {"cell": {"a": 6.453, "b": 6.505, "c": 6.296}, "sites": [["Bi", "2a", 0, 0, 0], ["Cr", "4l", 0, 0.5, 0.2588], ["Ir", "2d", 0, 0, 0.5], ["O", "4g", 0.321, 0, 0], ["O", "4h", 0.3024, 0, 0.5], ["O", "8n", 0, 0.1996, 0.268]], "relaxed_in": "r²SCAN+U (U = 1 eV on Cr)", "starting_structure": "a calculated one from the Alexandria database"}, "ground_state": {"method": "r²SCAN+U", "program": "dft", "energy_above_hull_meV_per_atom": 60, "magnetic_order": "ferrimagnetic"}, "notes_on_the_results": {"notes": ["With 2% less and more volume (steps of 0.02 in ln V), and the shape and atoms relaxed, in the same magnetic order, the pressure changes by +4.38 and −3.95 GPa, which is a bulk modulus of 208 GPa. Each 1% of volume changes a by 0.36%, b by 0.42% and c by 0.22%.", "The integral of the spin density's size, which is 0.62 μB per atom, changes by −1.26% when squeezed and by +1.27% when stretched, so d ln m/d ln V is 0.63. The net moment changes by −0.001 and +0.001 μB per formula unit.", "The remaining notes are on the crystal's structure and ground state.", "The crystal comes out as a metal with its U, which suits insulators: a U favours moments, and an order of charges or orbitals that would open a gap can be missed.", "Spin–orbit coupling takes the ground state's density of states at the Fermi level from 0.11 to 0.09 per eV per atom."]}, "run_times": {"this_property": ["r²SCAN+U relaxation in a fixed cell, 6 runs (12 atoms, 640 k-points, spin-polarised): from 21 s (1 step) to 39 s (5 steps) on 16 vCPUs (AMD EPYC), summing to 3.0 min."]}}